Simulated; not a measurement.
{"step": "SiCl4* → SiCl3* + Cl*", "covered_by": "Ir*, 30 in the cell, or 19.1 a nm²", "face": "IrSi(011)", "about": "Part of a network of reactions for the thermal atomic layer deposition of IrSi on itself. The slab was cut from the crystal at rev-vdW-DF2's lattice (a = 5.556, b = 3.295, c = 6.265 Å), and is 7.4 Å thick, with its lowest 50% of atoms held and Si outermost. In rev-vdW-DF2 it had the lowest surface energy, by only 1 to 3%, of 38 endings of 9 low-index faces that aren't polar, each in its smallest cell, at chemical potentials midway between those of the film's equilibria with its two neighbouring solids. In rev-vdW-DF2's tests of this slab with Cl, CO and an adatom, a finer k-mesh than the energies' moved an energy of adsorption by up to 0.03 eV (1.6%), and more held layers by 0.07 eV (4.1%), where the percentages are of those energies' mean size.", "method": "Plane-wave PAW DFT in our DFT code. rev-vdW-DF2 made the structures and vibrations, from starts that learned potentials proposed, and r²SCAN+rVV10, optB88-vdW and RPBE are single points on those structures. optB88-vdW is close kin to rev-vdW-DF2, so their agreement shows little. RPBE has no dispersion, so it binds large fragments too weakly, to the slab and to each other. A star marks what is adsorbed. Energies are electronic, with no zero-point energy unless they say so. PET-MAD ran with D3 dispersion. The slab is Ir48Si48, with its lowest 48 atoms held, in a cell of 1.57 nm² by 30 Å, with a dipole correction. Its k-mesh is 2×2 shifted for structures and 2×2 shifted for energies, which are extrapolated from a Gaussian smearing of 0.2 eV. Each energy had a search for lower electronic states. rev-vdW-DF2's also tested for a magnet, and the other methods have spin only where it found one. In a bond or a structure the slab's atoms are marked (s) and the layer's (l), and z is from the slab's highest atom under the layer alone. Atoms count as bonded within 1.22 times the sum of their covalent radii plus 0.1 Å, and hollows of different stacking aren't told apart. Wavenumbers are with the slab held still, so by the reduced mass the stretch of a bond to one of its atoms is too low, by up to about half where that atom is much the lighter. The layer is held still too, so the stretch of a heavy atom's bond to one of its light atoms can be several times too low. The layer serves as the surface. Its atoms stay near their places in the lowest arrangement found in which all touch the slab, and none of the slab's moves by over about 1.8 Å. Each energy is taken against that layer alone. Whatever the equation names is added to the whole layer. Whether such a layer would form, or last at a process's temperature, isn't tested here. Each reactant and product is at its lowest found, in a cell of its own with the whole layer. But SiCl4* was sought by landing the free molecule, so a lower form may lie behind a barrier. A path may pass through such a form, and the values still count from the given one.", "the_layer_alone_in_rev-vdW-DF2": {"copies_by_their_bonds": {"Ir to 1 Si": 10, "Ir to 1 Ir and 2 Si": 6, "no bond to the slab": 4, "Ir to 1 Ir": 2, "Ir to 1 Ir and 1 Si": 2, "Ir to 2 Ir and 1 Si": 2, "Ir to 4 Ir and 2 Si": 2, "Ir to 4 Ir and 3 Si": 2}, "contacts_of_bonding_length_between_copies": {"Ir–Ir": 92}}, "search": "The learned potential PET-MAD began 18 scans and 40 guesses with the bonds half made, and refined the lowest. DFT tried 3 of its lowest paths, and a lower one may exist. Moves between sites are taken to be faster than the step.", "known_errors": ["Against 15 barriers of small molecules on Ru, Rh, Ir and NiAl, derived from measurements (three are those of functionals that match molecular beams, one of them RPBE), the mean absolute error was 0.41 eV (46% of the mean size) in rev-vdW-DF2, 0.50 (55%) in r²SCAN+rVV10, 0.35 (39%) in optB88-vdW and 0.16 (18%) in RPBE. On average rev-vdW-DF2 put the 7 from the gas 0.56 eV (77%) too low, the 5 splittings on the surface 0.29 eV (31%) too low and the 3 recombinations 0.28 eV (22%) too high. In rev-vdW-DF2, 29 differences between them of over 0.2 eV (0.87 on average) were 58% off, and 86% had the right sign. So rev-vdW-DF2 missed our pass mark (0.2 eV and 25%, with differences under 50% off and 85% right in sign). RPBE met it. Trends between faces are barely tested. No measured case had a halogen, a precursor or a large ligand, or was on Mo or a silicide.", "That check is of clean faces. Among spectators only two values were checked, water's binding among O on Ru and CO's barrier to burning among O on Rh (with 0.44 of a layer, against the measured 0.5), and the mean absolute error was 0.18 eV (20% of the mean size) in rev-vdW-DF2, 0.33 (37%) in r²SCAN+rVV10, 0.18 (21%) in optB88-vdW and 0.27 (30%) in RPBE. These are too few for a pass.", "A lower arrangement may exist. A fragment that is no step's reactant has seldom had such a start.", "Of 161 random states and tops on covered faces, a search twice as long from another seed found one lower by over 0.1 eV for 29 (18%), by 1.12 eV at most, and only a higher one for 25. It found one for 1 of the 2 that had none.", "In 14 random cases with no spin in the narrower cells, VASP's r²SCAN+rVV10 gave the saddles' heights over their two ends within 0.008 eV of this program's on average (1.0% of their mean size), and 0.04 eV at worst."], "outcome": "The top is a saddle that was converged on DFT's forces, with a negative curvature along its mode. DFT relaxations from its two sides gave the structures before and after it. Those could stop at 0.05 eV/Å, so either may be a shelf and no true minimum.", "top_above_the_reactants_eV": {"covered": {"rev-vdW-DF2": 0.24, "r²SCAN+rVV10": 0.24, "optB88-vdW": 0.29, "RPBE": 0.55, "range": "0.31 eV, 94% of their mean size (0.05 eV without RPBE)"}, "clean": {"rev-vdW-DF2": 0.79, "r²SCAN+rVV10": 0.81, "optB88-vdW": 0.88, "RPBE": 1.1}}, "top_above_the_free_molecule_eV": {"covered": {"rev-vdW-DF2": -0.41, "r²SCAN+rVV10": -0.58, "optB88-vdW": -0.41, "RPBE": 0.83, "range": "1.41 eV, 253% of their mean size (0.17 eV without RPBE)", "signs": "differ, but only by RPBE's"}, "clean": {"rev-vdW-DF2": 0.35, "r²SCAN+rVV10": 0.29, "optB88-vdW": 0.33, "RPBE": 1.38}}, "rise_of_the_top_from_the_clean_face_eV": {"rev-vdW-DF2": -0.77, "r²SCAN+rVV10": -0.87, "optB88-vdW": -0.75, "RPBE": -0.55, "range": "0.32 eV, 44% of their mean size (0.12 eV without RPBE)", "signs": "agree"}, "rates": {"about": "By transition-state theory, at kT/h over the highest in free energy of the top and the two sides, with no tunnelling, diffusion or count of equivalent paths. Where two fragments meet, a constant is per site, and is to be multiplied by both coverages. The adsorbate's atoms vibrate harmonically on a rigid slab, with imaginary modes and those under 50 cm⁻¹ raised to that, which understates the entropy of what is loosely bound. They leave out the layer's own vibrations and the entropy of its arrangements. The products apart have no energy here, so no rise to them is counted.", "°C": [200, 300, 400], "forward": {"rev-vdW-DF2_zero_point_change_to_the_top_eV": -0.02, "rev-vdW-DF2_prefactor_over_the_top_at_300_°C_per_s": "1.4e+12", "log10_rate_constant_per_s": {"rev-vdW-DF2": [9.8, 10.2, 10.5], "r²SCAN+rVV10": [9.8, 10.2, 10.5], "optB88-vdW": [9.2, 9.7, 10.1], "RPBE": [6.5, 7.5, 8.2], "range": [3.3, 2.7, 2.3], "range_without_RPBE": [0.6, 0.5, 0.4]}}, "from_the_gas": {"about": "Of an ideal gas that is trapped at every collision, and then either leaves or takes this step, on 15 sites a nm².", "collisions_per_site_and_s_at_10_Pa": [6200.0, 5600.0, 5200.0], "log10_chance_per_collision": {"rev-vdW-DF2": [-0.2, -0.5, -0.8], "r²SCAN+rVV10": [0.0, 0.0, -0.1], "optB88-vdW": [-0.2, -0.5, -0.8], "RPBE": [-13.0, -11.3, -10.0], "range": [13.0, 11.3, 9.9], "range_without_RPBE": [0.2, 0.5, 0.7]}}}, "in_rev-vdW-DF2": {"apart": {"SiCl4*": "Cl to 1 Ir", "Cl*": "Cl to 2 Ir"}, "along_the_path": {"before": {"eV_against_the_top_on_the_structures_mesh": -0.25, "parting_Cl1–Si2_Å": 2.02, "bonded": "Cl to 1 Ir"}, "top": {"eV_against_the_top_on_the_structures_mesh": 0.0, "parting_Cl1–Si2_Å": 2.15, "bonded": "Cl to 1 Ir (×2)"}, "after": {"eV_against_the_top_on_the_structures_mesh": -1.19, "parting_Cl1–Si2_Å": 3.79, "bonded": "Cl to 1 Ir (×3); Si to 2 Ir"}}, "at_the_top": {"bonds_to_the_slab_Å": {"Cl1–Ir(l)": [2.4], "Cl3–Ir(l)": [2.44]}, "own_bonds_Å": {"Cl1–Si2": 2.15, "Si2–Cl3": 2.13, "Si2–Cl4": 2.05, "Si2–Cl5": 2.07}, "bader_charge_e": 0.02, "bader_charges_e": {"Cl1": -0.59, "Si2": 2.6, "Cl3": -0.61, "Cl4": -0.69, "Cl5": -0.7}, "work_function_eV": {"the_layer_alone": 5.57, "with_it": 5.19}, "wavenumbers_cm-1": "89i 35 45 55 71 83 116 160 176 222 246 292 453 483 548", "structure_Å": "Cl1 0.00 0.00 4.67; Si2 1.33 1.64 5.07; Cl3 0.60 3.63 4.84; Cl4 3.33 1.39 4.73; Cl5 1.18 1.52 7.13; Ir(l) -0.78 -0.11 2.40; Ir(l) 1.08 4.44 2.59"}}, "notes": ["SiCl4* is bound differently on the clean face (no bond to the slab), so the two faces' values are of unlike states.", "SiCl4* is taken as it lands from the gas, with no full bond from its Si to the slab. A form with one may be much lower, and may be the one in which it lands on another face.", "In RPBE the reactant lies above the free molecule at this structure, so barriers and rates from that state mean little there."], "doubts": ["Some of these results are doubtful; see the notes after them."], "notes_on_the_results": {"doubts": ["SiCl4* moves distant atoms of the slab or the layer by up to 0.66 Å, so its energy may include a change of the face itself."]}, "run_times": ["a search for a fragment's layers with the learned potential PET-MAD (132 atoms): 4,849 s on 16 vCPUs (AMD EPYC).", "anneals by molecular dynamics, and relaxations with a learned potential, and not DFT (126 atoms): 136 s on one shared H100.", "relaxations with a learned potential, and not DFT (126 atoms): 2 s on one shared H100.", "rev-vdW-DF2 relaxation of a slab in our DFT code, 5 runs (126 atoms): 160 to 928 s each on 16 vCPUs (AMD EPYC, Intel Xeon).", "rev-vdW-DF2 single point on a slab in our DFT code, with a search for lower electronic states, 4 runs (126 to 131 atoms): 89 to 1,800 s each on 16 vCPUs (AMD EPYC, Intel Xeon).", "a search for a fragment's poses with the learned potential PET-MAD (131 atoms): 665 s on 16 vCPUs (AMD EPYC).", "a search for a step's saddles with the learned potential PET-MAD (131 atoms): 2,109 s on 16 vCPUs (AMD EPYC).", "rev-vdW-DF2 search for a saddle and its ends in our DFT code, with the learned potential PET-MAD choosing the steps (131 atoms): 2,490 s on 16 vCPUs (AMD EPYC).", "r²SCAN+rVV10 single point on a slab in our DFT code, with a search for lower electronic states, 2 runs (126 to 131 atoms): 501 s each on 16 vCPUs (Intel Xeon).", "optB88-vdW single point on a slab in our DFT code, with a search for lower electronic states, 2 runs (126 to 131 atoms): 79 to 87 s each on 16 vCPUs (AMD EPYC).", "RPBE single point on a slab in our DFT code, with a search for lower electronic states, 2 runs (126 to 131 atoms): 46 to 69 s each on 16 vCPUs (AMD EPYC).", "rev-vdW-DF2 force constants of an adsorbate by finite differences in our DFT code (131 atoms): 938 s on 16 vCPUs (AMD EPYC)."]}